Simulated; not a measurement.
{"formula": "Rb2KAsBr6", "space_group": "Fm-3m", "property": "band gap", "method": {"name": "HSE06, without phonons or spin–orbit coupling, but for the values that name the coupling", "program": "dft", "known_error": "In our tests on 150 semiconductors to which it gave 1 to 4 eV, HSE06 missed the measured gap by 0.3 eV on average, and was up to about 1 eV too narrow in ionic ones."}, "notes": ["In our tests on 16 gaps under 4 eV, HSE06 with the coupling was 0.2 eV narrower than measured on average, and it can be 1 eV narrower in an ionic crystal."], "values": {"band_gap_eV": 3.69, "gap_type": "direct", "valence_top_at": "L", "conduction_bottom_at": "L", "least_direct_gap_eV": 3.69, "band_gap_with_spin_orbit_eV": 3.62}, "structure": {"cell": {"a": 11.305}, "sites": [["Rb", "8c", 0.25, 0.25, 0.25], ["K", "4a", 0, 0, 0], ["As", "4b", 0.5, 0.5, 0.5], ["Br", "24e", 0.2676, 0, 0]], "relaxed_in": "r²SCAN+rVV10", "starting_structure": "a calculated one from the Materials Project"}, "ground_state": {"method": "r²SCAN+rVV10", "program": "dft", "energy_above_hull_meV_per_atom": 76, "band_gap_eV": 3.17, "magnetic_order": "none"}, "notes_on_the_results": {"notes": ["The gap with spin–orbit coupling is HSE06's, less the 0.07 eV that the coupling takes from the gap in r²SCAN on this structure."]}, "run_times": {"this_property": ["HSE06 single point with band energies (10 atoms, 16 k-points, bands at 2 k-points): 10 s on 16 vCPUs (Intel Xeon).", "r²SCAN single point, 2 runs (10 atoms): 8 s (3×3×3 k-mesh) and 12 s (5×5×5 k-mesh) on 4 vCPUs (Intel Xeon).", "r²SCAN single point with band energies, 2 runs (10 atoms, 3×3×3 k-mesh): 7 s (bands at 3 k-points) and 10 s (bands at 22 k-points) on 4 vCPUs (Intel Xeon).", "r²SCAN+SOC single point with band energies (10 atoms, 3×3×3 k-mesh, with a search for the band edges over many further k-points): 8 s on 16 vCPUs (Intel Xeon).", "Together these used 7.3 vCPU-minutes.", "Of these, the runs added for a study of the band edges with spin–orbit coupling (methods run: r²SCAN, r²SCAN+SOC) used 4.6 vCPU-minutes.", "A calculation may also rest on runs that weren't added for it."]}}